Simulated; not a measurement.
{"formula": "AgRhF5", "space_group": "C2/c", "property": "relaxed structure and formation energy", "method": {"name": "r²SCAN", "program": "dft", "known_error": "On oxides and halides in our tests, it missed measured formation enthalpies by 0.07 eV per atom and volumes by 1% on average. Its competing phases and elements may have used one too. Put on one zero, their energies agreed within 0.13 meV per atom in nine of ten, but about one magnetic run in fifty ended in another state."}, "notes": ["A learned potential took the relaxation's first steps, and DFT finished it. No distortion of lower symmetry was looked for, except any that an order of spins or orbitals brings, so the crystal may be unstable against one.", "The hull is built from a list of measured and predicted phases of these elements, in the same method. Most of those were relaxed by a learned potential and then loosely by DFT, which in a few left the potential's cell as it was.", "In our tests the cohesive energies of 22 transition metals missed by 0.4 eV per atom on average, and a compound carries its elements' errors in proportion.", "The states at the Fermi level are averaged over about 0.1 eV.", "A label such as F1 counts that element's sites, in the structure's order.", "The formation energy is relative to fcc Ag, fcc Rh and F₂ molecules.", "Our list of phases has no other structure of this formula, so none was compared.", "Without a U, r²SCAN can turn an insulating oxide or halide with moments into a metal.", "The calculation leaves out spin–orbit coupling, which is strong on Rh, and can change or remove the moments, and with them the order and any gap.", "r²SCAN can give a metal moments that are too large, or that the real one lacks, and can choose the wrong order."], "caution": "Some of these results are doubtful; see the notes after them.", "values": {"formation_energy_eV_per_atom": -1.603, "energy_above_hull_meV_per_atom": 7, "cohesive_energy_eV_per_atom": 3.42, "band_gap_eV": 0.0, "states_at_fermi_level_per_eV_per_atom": 0.31, "unenhanced_sommerfeld_coefficient_mJ_per_K2_per_mol_of_atoms": 0.73, "density_g_per_cm3": 5.2, "volume_Å3_per_atom": 13.95, "magnetic_order": "ferromagnetic", "kind_of_order_is_decided_in_this_method": false, "net_moment_μB_per_formula_unit": 1.0, "dimensions_of_bonding": 3, "is_polar": false, "nearest_neighbours_Å": {"Rh–F": 1.91, "Ag–F": 2.19}, "neighbours": {"Ag": "6 F (2 at 2.19, 2 at 2.42 and 2 at 2.44 Å) [AgF₆ octahedron, uneven bonds, angles 78 to 102°]", "Rh": "6 F (2 at 1.91, 2 at 1.93 and 2 at 1.98 Å) [RhF₆ octahedron, angles 86 to 94°]", "F1": "2 Rh at 1.98 Å (137° apart)", "F2": "1 Rh at 1.91 Å and 1 Ag at 2.19 Å (Rh–F–Ag 141°)", "F3": "1 Rh at 1.93 Å and 2 Ag at 2.42 and 2.44 Å"}, "shortest_distances_of_other_pairs_Å": {"Ag–Ag": 3.69, "Rh–Rh": 3.69, "Ag–Rh": 3.83}, "lowest_mixture_of_other_formulas": [{"formula": "Ag2RhF6", "space_group": "P4_2/mnm", "share_of_atoms": 0.429, "formation_energy_eV_per_atom": -1.543, "structure_is_from": "OQMD"}, {"formula": "AgRhF6", "space_group": "R-3", "share_of_atoms": 0.381, "formation_energy_eV_per_atom": -1.585, "structure_is_from": "Alexandria"}, {"formula": "RhF3", "space_group": "R-3c", "share_of_atoms": 0.191, "formation_energy_eV_per_atom": -1.811, "structure_is_from": "the Materials Project"}], "energy_above_that_mixture_meV_per_atom": 7}, "structure": {"cell": {"a": 7.669, "b": 7.733, "c": 7.383, "beta": 116.87}, "sites": [["Ag", "4a", 0, 0, 0], ["Rh", "4b", 0, 0.5, 0], ["F", "4e", 0, 0.4062, 0.25], ["F", "8f", 0.061, 0.2696, 0.9554], ["F", "8f", 0.2237, 0.049, 0.3565]], "relaxed_in": "r²SCAN", "before_relaxation": {"source": "a guess, made by putting other elements into another crystal's structure, and relaxing or resizing it with learned potentials", "space_group": "C2/c", "cell": {"a": 7.487, "b": 7.721, "c": 7.339, "beta": 115.26}, "sites": [["Ag", "4a", 0, 0, 0], ["Rh", "4b", 0, 0.5, 0], ["F", "4e", 0, 0.4059, 0.25], ["F", "8f", 0.0566, 0.2672, 0.9482], ["F", "8f", 0.2209, 0.0492, 0.3596]]}}, "notes_on_the_results": {"notes": ["Through its 6 F, Ag shares edges with 2 Ag, and corners with 6 Rh. Through its 6 F, Rh shares corners with 6 Ag and 2 Rh (Rh–F–Rh 137°).", "The relaxed crystal is itself among the listed phases, one built by analogy with a form of AgCoF₅.", "The magnetic order is undecided, since the lowest states are too close to rank with confidence."]}, "run_times": {"relaxation_and_ground_state": ["The learned potential PET-MAD, first guess at the structure, which DFT may not use (14 atoms): 18 s on 4 vCPUs (AMD EPYC).", "r²SCAN single point, 2 runs (14 atoms): 11 s (144 k-points, light settings) and 18 s (45 k-points, spin-polarised) on 4 vCPUs (AMD EPYC).", "r²SCAN single point, 20 runs (spin-polarised): from 8 s (14 atoms, 144 k-points, light settings) to 91 s (28 atoms, 242 k-points) on 16 vCPUs (AMD EPYC), summing to 8.5 min.", "r²SCAN relaxation (14 atoms, 243 k-points, spin-polarised, 9 steps): 36 s on 16 vCPUs (AMD EPYC).", "r²SCAN single point with band energies, 2 runs (14 atoms, 484 k-points, spin-polarised): 20 s (bands at 69 k-points) and 48 s (bands at 340 k-points) on 16 vCPUs (AMD EPYC).", "Together these used 2.8 vCPU-hours."]}}